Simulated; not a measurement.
{"formula": "Y3InO", "space_group": "P6_3/mmc", "property": "Bader charges", "method": {"name": "r²SCAN, with Bader's analysis of the density", "program": "our DFT code", "known_error": "In our tests on over 100 crystals, our DFT code's and VASP's mean charges of an element differed by 0.01 e in the median, and by about 0.3 e at most, in perchlorates, where our DFT code's match a calculation with all the electrons."}, "notes": ["A Bader charge is not an oxidation state: in a salt it's usually smaller, and in an alloy it also counts how the atoms share the space.", "Our own script averages the atoms' charges, and gives any maximum of the density on a bond between two like atoms of a non-metal or metalloid to those atoms.", "Electrons between the atoms, as in an electride, count as an atom's unless the density has a maximum there.", "The remaining notes are on the crystal's structure and ground state.", "r²SCAN can give a metal moments that are too large, or that the real one lacks, and can choose the wrong order."], "values": {"mean_charges_e": {"Y": 1.34, "In": -2.4, "O": -1.55}, "mean_basin_volumes_Å3": {"Y": 18.6, "In": 43.1, "O": 12.7}, "electrons_outside_the_atoms_per_formula_unit": 0.06}, "structure": {"cell": {"a": 6.789, "c": 5.614}, "sites": [["Y", "6h", 0.8338, 0.6676, 0.25], ["In", "2c", "1/3", "2/3", 0.25], ["O", "2a", 0, 0, 0]], "relaxed_in": "r²SCAN", "starting_structure": "a calculated one from the Alexandria database"}, "ground_state": {"method": "r²SCAN", "program": "our DFT code", "energy_above_hull_meV_per_atom": 26, "magnetic_order": "ferromagnetic", "kind_of_order_is_decided_in_this_method": false}, "notes_on_the_results": {"notes": ["The density has maxima away from the nuclei, whose 0.06 electrons per formula unit belong to no atom.", "The remaining notes are on the crystal's structure and ground state.", "Another structure of this formula, one built by analogy with a form of Pr₃InO, in space group Pm-3m, lies 11 meV per atom below the crystal."]}, "run_times": {"this_property": ["Our DFT code, r²SCAN single point with Bader charges (10 atoms, 576 k-points, spin-polarised): 30 s on 16 vCPUs (AMD EPYC)."]}}